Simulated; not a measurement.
{"formula": "NbO2", "space_group": "P4_2/mnm", "property": "pair of antisites", "of": {"defect": "Nb and O on each other's sites", "charge": 0}, "method": {"name": "r²SCAN supercell, relaxed in a fixed cell", "program": "dft", "known_error": "It wasn't checked against measurement; in seven tests a larger cell changed it by up to 0.34 eV, and may change it by more where the two atoms aren't neighbours or leave their sites."}, "notes": ["The remaining notes are on the crystal's structure and ground state.", "A real form can lie above another if it is made at high pressure or temperature. DFT can also misrank two forms, as r²SCAN puts rutile above anatase, and hcp Co above bcc."], "values": {"energy_to_exchange_two_nearby_atoms_eV": null}, "structure": {"cell": {"a": 4.94, "c": 2.895}, "sites": [["Nb", "2a", 0, 0, 0], ["O", "4f", 0.2873, 0.2873, 0]], "relaxed_in": "r²SCAN", "starting_structure": "a calculated one from the Materials Project"}, "ground_state": {"method": "r²SCAN", "program": "dft", "energy_above_hull_meV_per_atom": 51, "magnetic_order": "none"}, "notes_on_the_results": {"notes": ["Its energy isn't settled. Of the 13 atoms over 5.0 Å away, it moves 1 by more than the 0.5 Å that is allowed. The largest such move is Nb's 0.57 Å, so the supercell may be too small for it, or the crystal unstable. The crystal itself has a lower form, into which the defect lets it relax. With both atoms back on their own sites, the supercell of 72 atoms relaxes to 19 meV per atom under the crystal, or 1.40 eV in all. There Nb has moved furthest, by 0.20 Å, and to within 0.1 Å the space group is Cm. In a supercell of 72 atoms that repeats every 9.9 Å, the calculation gave 8.73 eV for the exchange of Nb–O (2.07 Å). The swap is set against the supercell relaxed without it, which lies 1.40 eV under the undistorted crystal. A lone swap's energy in this crystal may be very different, so nothing here counts as a value. A learned potential (PET-OMat) finds the crystal itself ready to distort, as DFT does, so DFT started from the undistorted crystal. Other minima weren't looked for, and one may be lower.", "The remaining notes are on the crystal's structure and ground state.", "The crystal lies 51 meV per atom above another structure of this formula, one from the Materials Project in space group I4_1/a."]}, "run_times": {"this_property": ["The learned potential PET-OMat, relaxations of a supercell with an antisite pair (72 atoms, 2 defect positions): 30 s on 16 vCPUs (Intel Xeon).", "r²SCAN relaxation in a fixed cell, 4 runs (72 atoms, 16 k-points): from 87 s (12 steps) to 2.5 min (23 steps) on 16 vCPUs (AMD EPYC), summing to 7.4 min.", "r²SCAN single point, 8 runs (72 atoms): from 52 s to 3.8 min (both of those: 16 k-points, spin-polarised) on 16 vCPUs, summing to 18 min.", "r²SCAN single point, 2 runs (6 atoms): 5 s (192 k-points) and 11 s (2,400 k-points) on 4 vCPUs (Intel Xeon).", "Together these used 6.9 vCPU-hours.", "Its runs, timed or not, include those on the perfect crystal."]}}